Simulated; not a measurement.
{"formula": "SrLa3Pt", "space_group": "P2_1/m", "property": "electric field gradients and quadrupole couplings", "method": {"name": "r²SCAN", "program": "our DFT code", "known_error": "In our tests on 74 crystals, none a known magnet or with a U, 83 quadrupole couplings lay typically 10% from the measured ones, but small ones can be far off, and in four salts with nearly degenerate d orbitals Fe's Mössbauer splittings were mostly 1.6 to 3 times too large."}, "notes": ["The gradients are for atoms at rest. Vzz is the tensor's principal value of largest size. A coupling is the size of eQVzz/h, for the isotope's tabulated quadrupole moment Q (Stone, IAEA, INDC(NDS)-0833, 2021). A site's number counts its element's sites in the structure's order. The gradients are calculated with harder PAW data than usual, which can change the gradients at elements other than Pt by about a tenth.", "Spin–orbit coupling is left out, which can move the gradients at and beside Pt. In our tests it moved some heavy elements' by next to nothing, and Bi's in Bi₂Se₃ by over half.", "The gradient at Pt is what is left of large parts that cancel. In our repeats of gradients over 0.3 × 10²¹ V/m² that passed our other checks, our DFT code's and VASP's sizes differed by over a quarter at 3 of 36 sites of Pd and 12 of 55 of Pt.", "The gradients are those of the magnetic state, whose order, uneven filling of the orbitals or slight distortion can give a site a gradient or an asymmetry that the structure's symmetry forbids. Where it makes a site's atoms differ, the largest is given. An NQR line leaves out the hyperfine field of that order, which would split it."], "caution": "Some of these results are doubtful; see the notes after them.", "structure": {"cell": {"a": 6.522, "b": 7.53, "c": 7.748, "beta": 96.54}, "sites": [["Sr", "2e", 0.0265, 0.25, 0.0974], ["La", "2e", 0.9119, 0.25, 0.5755], ["La", "4f", 0.4552, 0.0037, 0.7388], ["Pt", "2e", 0.3277, 0.25, 0.459]], "relaxed_in": "r²SCAN", "starting_structure": "a calculated one from the Alexandria database"}, "values": {"sites": {"Sr": {"Vzz_1e21_V_per_m2": -4.28, "asymmetry": 0.3, "isotope": "87Sr", "quadrupole_coupling_size_MHz": 31.6, "highest_NQR_line_MHz": 5.23}, "La1": {"Vzz_1e21_V_per_m2": 6.67, "asymmetry": 0.52, "isotope": "139La", "quadrupole_coupling_size_MHz": 33.2, "highest_NQR_line_MHz": 6.92}, "La2": {"Vzz_1e21_V_per_m2": 5.87, "asymmetry": 0.55, "isotope": "139La", "quadrupole_coupling_size_MHz": 29.2, "highest_NQR_line_MHz": 6.07}}}, "ground_state": {"method": "r²SCAN", "program": "our DFT code", "energy_above_hull_meV_per_atom": 86, "magnetic_order": "ferromagnetic", "kind_of_order_is_decided_in_this_method": false}, "notes_on_the_results": {"notes": ["By Löwdin's projections, Pt's d orbitals hold 8.88 electrons, and dxy + dx²−y² − (dxz + dyz)/2 − dz² is +0.03, with z along the axis of Vzz. These counts move charge from anions to cations, so they compare only between sites with like neighbours, and to about 0.03 electron. A positive imbalance makes Vzz more positive, but uneven p orbitals, which aren't counted, often outweigh it.", "At Sr, La1 and La2, a coarser mesh of k-points may change the gradient by up to a quarter, or by 0.04 × 10²¹ V/m² where it is small.", "The remaining notes are on the crystal's structure and ground state.", "The magnetic order is undecided, since a rougher run with opposed spins, which are slight within the atomic spheres, ended near or below parallel spins and wasn't followed up. DFT often gives a metal weak moments that the real one lacks, so this one's may not be real."]}, "run_times": {"this_property": ["Our DFT code, r²SCAN single point with electric field gradients, 2 runs (10 atoms, spin-polarised, 800 eV cutoff): 18 min (504 k-points) and 25 min (1,092 k-points) on 16 vCPUs (AMD EPYC).", "Our DFT code, r²SCAN single point (10 atoms, 240 k-points, spin-polarised): 2.9 min on 16 vCPUs (AMD EPYC).", "Together these used 12 vCPU-hours."]}}